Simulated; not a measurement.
{"formula": "HfNbB2", "space_group": "Amm2", "property": "orbital make-up of the electronic states", "method": {"name": "r²SCAN, with Löwdin's projections of the states", "program": "our DFT code", "known_error": "In our tests on 61 crystals, our DFT code and VASP agreed within 0.05 eV on a centre and 1 point on a share nine times in ten, but another choice of orbitals often changes a share by 10 to 60% of itself, and typically moves a centre by 0.1 eV, or by 0.3 for an early metal's d and 0.7 for a metal's p."}, "notes": ["Our DFT code projects the states on free atoms' orbitals, made orthogonal by Löwdin's method, and our own script averages over energy, so counts and shares are approximate.", "A shell's centre is the mean energy of the middle 80% of its filled states, over all its element's atoms, and its marks are the means around their 10% and 90% points. Its count includes its share of the bonds, so a formally empty shell has one too.", "Energies are from the Fermi level, and states are counted down to −17 eV. A shell may have gaps between its marks, so its centre is a mean and needn't be a level. Weight in a distant band can pull a mark far out, and the centre too.", "Densities of states are of both spins, and are converged to about 5%, except beside narrow peaks and in dips. Those at the Fermi level are averaged over about 0.1 eV, so beside a steep edge they take in its tail.", "The rest of the states lies in shells that aren't named, such as most elements' outer s, or in no orbital, as between the atoms. Most metals' empty p shells aren't projected on, so their neighbours' counts and shares take in part of that weight.", "These states are calculated without spin–orbit coupling, which would split Hf 5d."], "values": {"filled_shells": {"Hf 5d": {"electrons_per_atom": 3.0, "centre_eV": -2.5, "lower_mark_eV": -7.1, "upper_mark_eV": -0.5}, "Nb 4d": {"electrons_per_atom": 4.1, "centre_eV": -2.39, "lower_mark_eV": -6.3, "upper_mark_eV": -0.5}, "B 2p": {"electrons_per_atom": 2.5, "centre_eV": -3.67, "lower_mark_eV": -7.8, "upper_mark_eV": -1.4}}, "states_at_the_fermi_level_per_eV_per_atom": 0.33, "mean_states_per_eV_per_atom_in_ranges_from_the_fermi_level": {"−1.5 to 0 eV": 0.52, "−0.3 to 0 eV": 0.36, "0 to 0.3 eV": 0.29, "0 to 1.5 eV": 0.23}, "shares_at_the_fermi_level_percent": {"Nb 4d": 48, "Hf 5d": 37, "B 2p": 11, "the rest": 4}, "states_at_the_fermi_level_per_eV_per_atom_of_its_element": {"Hf 5d": 0.48, "Nb 4d": 0.63, "B 2p": 0.076}}, "structure": {"cell": {"a": 3.172, "b": 3.387, "c": 9.029}, "sites": [["Hf", "2a", 0, 0, 0], ["Nb", "2b", 0.5, 0, 0.2883], ["B", "2a", 0, 0, 0.7062], ["B", "2b", 0.5, 0, 0.5964]], "relaxed_in": "r²SCAN", "starting_structure": "a calculated one from the Materials Project"}, "ground_state": {"method": "r²SCAN", "program": "our DFT code", "energy_above_hull_meV_per_atom": 8, "magnetic_order": "none"}, "notes_on_the_results": {"notes": ["Within 1.5 eV of the Fermi level the density of states, per eV and atom and averaged over about 0.1 eV, is highest (0.82) at −0.80 eV. It stays above half of that from −1.23 to −0.43 eV. Within 1.5 eV of the Fermi level it is lowest (0.15) at +0.90 eV."]}, "run_times": {"this_property": ["Our DFT code, r²SCAN single point with density of states (4 atoms, 11×11×11 k-mesh, 21×21×21 k-mesh for the density of states): 21 s on 16 vCPUs (AMD EPYC)."]}}